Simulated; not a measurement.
{"material": "amorphous SiO₂/largely crystalline HfO₂ with an oxide layer of 75% Rb and 25% Ge", "family": "dipole layers between amorphous silica and largely crystalline hafnia", "design": {"dopant": "Rb", "codopant": "Ge", "share": 25}, "added_cations_1e14_per_cm2": {"Ge": 1.81, "Rb": 5.44}, "method": "Learned potentials made this structure. NEP89 quenched the two films, and PET-MAD relaxed them, and then, with every mass set to 25 u, melted the middle of the stack at 5000 K, held it at 3200 K for 4.5 ps, cooled it to 1400 K in 9 ps and then to 100 K, and relaxed it. r²SCAN at 500 eV (PAW, Γ point, dipole correction) then relaxed it for up to 12 steps, towards 0.12 eV/Å. Atoms tagged 0 stayed where the potentials put them, and those tagged 2 moved as one body. The undoped stacks' and crystalline oxides' values were calculated beforehand in the DFT code, with the same PAW files. A threshold shift is the vacuum step of a blank, which is the same stack with a layer of HfO₂, less this stack's.", "check_against_measurements": "This method missed its check: for six elements, differences between mean shifts were 0.32 V off, where 0.25 was allowed and predicting no change gives 0.44. That supports a large change's direction, and not its size. The other quantities are unchecked. No measured shift was compared for Ge. No measured shift was compared for Rb.", "limits": "There is no silicon channel, gate metal or fixed charge, and the layer was put at the interface by hand. The potentials have no explicit long-range electrostatics. PET-MAD's energies favour large dipoles more than r²SCAN's do, so it probably exaggerates differences between layers. The slab's free faces can set its gap. The melt's height is fixed by an assumed volume for each oxide, which the added thickness mostly repeats.", "note": "This is one small glass. Its step scatters from glass to glass by 0.6 to 1.2 V, depending on the layer, so only the mean of many is a prediction. A state's shares are as the DFT code divides it among the atoms, and another division would give other shares.", "zero_of_the_shifts": "The blank only adds HfO₂ to HfO₂, which should shift nothing, yet its vacuum step lies 0.26 ± 0.05 V from that of the stack with no layer, for an unknown cause. So the zero of these shifts is unsure by about that much, and those from the blank were mostly more negative than the measured ones.", "threshold_shift_of_all_cells_V": {"mean": -1.638, "standard_error": 0.102, "cells": 123, "mean_from_the_stack_with_no_layer": -1.373}, "r2SCAN": {"vacuum_step_hafnia_less_silica_eV": 0.228, "slab_gap_eV": 3.912, "highest_filled_state_shares": {"Si": 0.0, "O": 0.95, "Hf": 0.05, "Rb": 0.0, "Ge": 0.0}, "lowest_empty_state_shares": {"Si": 0.2, "O": 0.68, "Hf": 0.01, "Rb": 0.1, "Ge": 0.01}, "threshold_shift_V": -1.632, "largest_force_left_eV_per_angstrom": 0.311, "dopants": {"Ge": {"effective_coordination_number": 3.83, "oxygen_bond_angstrom": 1.753, "share_of_its_oxygens_on_Si": 0.0, "share_of_its_oxygens_on_Hf": 0.75}, "Rb": {"effective_coordination_number": 4.98, "oxygen_bond_angstrom": 2.899, "share_of_its_oxygens_on_Si": 0.33, "share_of_its_oxygens_on_Hf": 0.57}}, "Si_O_Si_bridges": 47, "oxygens_on_one_Si": 2, "O_O_bonds": 0}, "structure_from_the_learned_potentials": {"cell_angstrom": [10.5, 10.5, 29.0], "elements": "Si O Si O O Si Si O Si O O O O Si O Si O O O O Si O Si O O Si Si Si O O O O Si O O Si O O O Si O O O Si O Si O O O O O O O Si Si O O O O O O O Si Si Si O Si O O Si O O O Hf O O O Hf Hf O Hf O O O O O O O O O O Hf O O O Hf O O O Hf O O O O O Hf O O O Hf O Hf O Hf Hf O Hf O O O O O Hf Hf O Hf Hf O O O Hf O Hf Hf O O Hf O O O Hf O Hf Hf O Rb O Ge Rb Ge O O Rb Rb O Rb O O Rb", "tags": "000011000110111111111010000111101010110101001101010011001110000000001100122111212212122122211111112122112221221221221211122211112212211221222111111111111111111", "positions_angstrom": [[4.75, 7.036, 8.458], [2.42, 5.132, 5.712], [0.911, 1.338, 5.977], [9.968, 1.146, 5.208], [8.187, 0.631, 11.809], [7.214, 5.531, 9.138], [4.015, 5.354, 6.089], [6.361, 6.863, 8.668], [9.177, 10.267, 5.641], [10.251, 7.91, 9.705], [5.555, 0.75, 11.66], [8.077, 5.046, 7.81], [0.148, 1.595, 11.929], [4.174, 0.659, 10.793], [6.122, 4.62, 9.961], [0.208, 8.002, 11.283], [3.097, 1.774, 11.19], [10.094, 6.644, 11.91], [4.522, 0.777, 9.218], [1.722, 6.362, 8.762], [1.605, 4.792, 9.147], [4.184, 5.686, 7.698], [2.949, 8.445, 10.41], [8.884, 2.545, 7.922], [4.571, 6.675, 5.301], [6.017, 2.934, 6.064], [1.333, 4.062, 6.305], [6.939, 1.466, 11.182], [1.833, 7.852, 11.447], [6.439, 5.473, 12.608], [2.078, 8.912, 9.136], [9.097, 10.41, 7.281], [0.195, 3.012, 12.792], [2.568, 8.235, 5.32], [3.646, 9.681, 11.161], [8.727, 3.839, 6.949], [10.179, 9.447, 11.814], [7.024, 1.302, 9.573], [7.56, 3.459, 5.86], [9.676, 5.306, 11.018], [10.188, 4.301, 6.312], [6.924, 2.956, 11.765], [1.618, 2.688, 5.471], [0.97, 7.788, 8.673], [2.695, 4.282, 10.202], [9.737, 0.453, 11.29], [4.386, 8.223, 7.397], [1.777, 3.518, 12.566], [6.209, 0.022, 7.316], [9.784, 0.626, 9.688], [0.701, 8.116, 7.138], [10.209, 9.089, 5.12], [0.142, 4.736, 9.839], [2.997, 3.377, 11.5], [6.171, 10.5, 5.686], [0.667, 1.459, 7.576], [8.326, 5.8, 10.291], [4.458, 3.841, 11.998], [4.114, 7.409, 9.927], [5.818, 1.536, 5.225], [7.659, 10.104, 5.11], [1.819, 3.884, 7.827], [4.148, 8.184, 5.775], [5.887, 1.155, 8.426], [1.2, 8.951, 5.834], [4.926, 4.071, 5.672], [9.696, 1.158, 8.166], [5.078, 9.391, 5.185], [9.65, 4.105, 12.093], [5.995, 4.349, 11.614], [1.77, 10.483, 5.846], [5.759, 2.565, 7.635], [7.807, 7.857, 16.395], [4.321, 2.456, 23.465], [0.321, 9.459, 21.877], [6.714, 4.184, 20.271], [1.419, 2.37, 18.219], [5.304, 9.468, 19.739], [6.987, 7.705, 22.362], [10.288, 2.776, 14.277], [4.324, 5.954, 23.464], [3.178, 0.706, 23.887], [2.565, 7.533, 16.481], [5.62, 7.704, 23.835], [3.794, 5.995, 18.348], [0.323, 5.958, 21.877], [5.572, 9.458, 21.879], [9.44, 7.63, 19.982], [0.368, 4.205, 23.832], [8.097, 2.455, 22.074], [8.1, 5.956, 22.072], [2.756, 4.148, 18.464], [6.721, 7.73, 20.153], [1.336, 9.578, 18.268], [6.665, 2.532, 18.222], [5.255, 5.971, 19.764], [5.782, 9.287, 14.958], [1.462, 0.737, 20.282], [8.428, 4.206, 23.885], [0.034, 5.935, 19.75], [5.569, 2.457, 21.878], [3.18, 7.706, 23.886], [9.138, 2.535, 18.171], [1.456, 7.687, 20.168], [0.318, 2.454, 21.874], [9.573, 2.454, 23.462], [3.177, 4.206, 23.89], [6.588, 5.839, 18.244], [5.619, 4.205, 23.834], [9.576, 9.455, 23.465], [6.736, 0.661, 20.11], [9.572, 5.954, 23.462], [0.371, 0.707, 23.834], [7.943, 4.188, 18.692], [1.736, 4.206, 22.361], [2.85, 9.457, 22.075], [2.7, 0.718, 18.718], [5.572, 5.955, 21.877], [6.476, 9.372, 18.057], [9.473, 0.751, 19.938], [1.482, 4.225, 20.136], [8.43, 0.708, 23.889], [4.323, 9.456, 23.464], [6.986, 0.706, 22.363], [2.591, 4.573, 16.392], [10.488, 9.435, 19.766], [7.969, 7.589, 18.477], [3.883, 2.373, 18.158], [2.847, 2.457, 22.076], [2.85, 5.955, 22.075], [5.316, 2.437, 19.724], [5.62, 0.707, 23.836], [1.736, 0.705, 22.36], [2.726, 7.826, 18.512], [4.224, 4.153, 19.943], [8.098, 9.456, 22.081], [1.738, 7.706, 22.361], [4.188, 0.718, 20.104], [8.429, 7.703, 23.888], [0.37, 7.707, 23.833], [6.985, 4.206, 22.361], [9.428, 4.193, 20.091], [8.018, 0.792, 18.438], [0.069, 2.47, 19.727], [3.836, 9.558, 18.228], [5.034, 6.472, 15.744], [7.862, 0.335, 16.404], [6.88, 9.37, 16.238], [2.28, 2.197, 15.288], [1.614, 6.046, 16.296], [9.087, 5.854, 18.197], [0.369, 6.326, 15.218], [10.45, 9.044, 15.781], [6.163, 8.274, 12.409], [1.261, 5.965, 18.131], [8.582, 5.574, 14.511], [4.207, 7.774, 20.004], [9.028, 9.413, 18.335], [7.595, 2.131, 14.554]]}, "structure_after_r2SCAN": {"cell_angstrom": [10.5, 10.5, 29.0], "elements": "Si O Si O O Si Si O Si O O O O Si O Si O O O O Si O Si O O Si Si Si O O O O Si O O Si O O O Si O O O Si O Si O O O O O O O Si Si O O O O O O O Si Si Si O Si O O Si O O O Hf O O O Hf Hf O Hf O O O O O O O O O O Hf O O O Hf O O O Hf O O O O O Hf O O O Hf O Hf O Hf Hf O Hf O O O O O Hf Hf O Hf Hf O O O Hf O Hf Hf O O Hf O O O Hf O Hf Hf O Rb O Ge Rb Ge O O Rb Rb O Rb O O Rb", "tags": "000011000110111111111010000111101010110101001101010011001110000000001100122111212212122122211111112122112221221221221211122211112212211221222111111111111111111", "positions_angstrom": [[4.75, 7.036, 8.458], [2.42, 5.132, 5.712], [0.911, 1.338, 5.977], [9.968, 1.146, 5.208], [8.192, 0.633, 11.804], [7.22, 5.528, 9.139], [4.015, 5.354, 6.089], [6.361, 6.863, 8.668], [9.177, 10.267, 5.641], [10.242, 7.902, 9.688], [5.564, 0.748, 11.67], [8.077, 5.046, 7.81], [0.161, 1.568, 11.989], [4.19, 0.668, 10.795], [6.14, 4.602, 9.932], [0.202, 8.009, 11.26], [3.143, 1.816, 11.171], [10.113, 6.643, 11.905], [4.527, 0.754, 9.214], [1.72, 6.363, 8.748], [1.629, 4.794, 9.15], [4.184, 5.686, 7.698], [2.956, 8.457, 10.42], [8.884, 2.545, 7.922], [4.571, 6.675, 5.301], [6.017, 2.934, 6.064], [1.333, 4.062, 6.305], [6.946, 1.483, 11.197], [1.827, 7.859, 11.453], [6.543, 5.552, 12.496], [2.067, 8.914, 9.148], [9.097, 10.41, 7.281], [0.263, 2.995, 12.794], [2.568, 8.235, 5.32], [3.618, 9.707, 11.173], [8.727, 3.839, 6.949], [10.173, 9.45, 11.768], [7.018, 1.3, 9.578], [7.56, 3.459, 5.86], [9.684, 5.282, 11.028], [10.188, 4.301, 6.312], [6.954, 2.977, 11.744], [1.618, 2.688, 5.471], [0.97, 7.788, 8.673], [2.758, 4.308, 10.166], [9.736, 0.466, 11.301], [4.386, 8.223, 7.397], [1.804, 3.563, 12.499], [6.209, 0.022, 7.316], [9.802, 0.662, 9.696], [0.701, 8.116, 7.138], [10.209, 9.089, 5.12], [0.179, 4.724, 9.862], [3.06, 3.421, 11.482], [6.171, 10.5, 5.686], [0.667, 1.459, 7.576], [8.364, 5.792, 10.265], [4.506, 3.888, 11.982], [4.1, 7.415, 9.914], [5.818, 1.536, 5.225], [7.659, 10.104, 5.11], [1.819, 3.884, 7.827], [4.148, 8.184, 5.775], [5.887, 1.155, 8.426], [1.2, 8.951, 5.834], [4.926, 4.071, 5.672], [9.696, 1.158, 8.166], [5.078, 9.391, 5.185], [9.701, 4.089, 12.108], [6.046, 4.378, 11.606], [1.77, 10.483, 5.846], [5.759, 2.565, 7.635], [10.503, 7.542, 16.139], [7.008, 2.026, 23.184], [3.007, 9.03, 21.595], [9.396, 3.775, 19.982], [4.089, 1.948, 17.934], [7.955, 9.03, 19.483], [9.674, 7.276, 22.081], [10.474, 2.925, 14.318], [7.01, 5.525, 23.182], [5.864, 0.277, 23.605], [5.166, 7.065, 16.149], [8.306, 7.275, 23.553], [6.484, 5.56, 18.036], [3.01, 5.528, 21.595], [8.258, 9.029, 21.597], [12.123, 7.226, 19.695], [3.055, 3.776, 23.55], [10.784, 2.026, 21.792], [10.786, 5.527, 21.79], [5.45, 3.685, 18.178], [9.396, 7.289, 19.892], [4.005, 9.135, 17.969], [9.344, 2.126, 17.961], [7.939, 5.538, 19.476], [8.24, 8.885, 14.876], [4.143, 0.303, 19.983], [11.114, 3.776, 23.603], [2.718, 5.517, 19.468], [8.255, 2.027, 21.596], [5.866, 7.277, 23.604], [11.842, 2.134, 17.862], [4.141, 7.243, 19.863], [3.004, 2.025, 21.592], [12.259, 2.025, 23.18], [5.863, 3.777, 23.608], [9.273, 5.428, 17.95], [8.305, 3.775, 23.552], [12.262, 9.025, 23.183], [9.408, 0.24, 19.822], [12.259, 5.525, 23.18], [3.058, 0.277, 23.552], [10.618, 3.792, 18.399], [4.422, 3.777, 22.079], [5.536, 9.027, 21.793], [5.373, 0.281, 18.411], [8.258, 5.526, 21.596], [9.126, 8.884, 17.829], [12.154, 0.357, 19.669], [4.167, 3.784, 19.86], [11.116, 0.278, 23.607], [7.01, 9.027, 23.182], [9.672, 0.276, 22.082], [5.285, 4.028, 16.104], [13.168, 9.034, 19.486], [10.64, 7.196, 18.224], [6.594, 1.92, 17.865], [5.533, 2.027, 21.794], [5.537, 5.525, 21.793], [7.994, 2.002, 19.466], [8.306, 0.278, 23.554], [4.422, 0.276, 22.078], [5.409, 7.378, 18.226], [6.903, 3.72, 19.655], [10.784, 9.027, 21.799], [4.424, 7.276, 22.079], [6.846, 0.286, 19.813], [11.115, 7.274, 23.607], [3.057, 7.278, 23.551], [9.672, 3.776, 22.079], [12.101, 3.782, 19.794], [10.699, 0.402, 18.174], [2.757, 2.063, 19.462], [6.503, 9.108, 17.949], [7.593, 5.898, 15.335], [10.376, -0.015, 16.165], [9.479, 8.973, 16.016], [2.592, 2.65, 15.432], [4.329, 5.519, 16.021], [11.777, 5.459, 17.903], [3.003, 5.518, 15.004], [13.167, 8.516, 15.541], [6.872, 8.256, 12.606], [3.955, 5.463, 17.844], [11.043, 5.599, 14.452], [6.868, 7.327, 19.723], [11.702, 9.033, 18.062], [8.187, 1.626, 15.332]]}, "run_times": ["melt and quench of 2 cells with the learned potential PET-MAD, 64 runs (159 atoms): 2,054 to 6,371 s each on 4 vCPUs (AMD EPYC, Intel Xeon).", "r²SCAN relaxation, 125 runs (159 atoms): 105 to 773 s each on 16 vCPUs (AMD EPYC, Intel Xeon).", "HSE06 single point, 4 runs (159 atoms): 440 to 1,208 s each on 16 vCPUs (AMD EPYC, Intel Xeon)."]}